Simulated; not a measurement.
{"formula": "V8O15", "space_group": "P-1", "property": "surface energy and work function", "of": {"face": "(0 1 1)", "termination": "O, with O at 0.08 Å and 2 O at 0.29 Å beneath it as cut"}, "method": {"name": "r²SCAN on a slab", "program": "dft", "known_error": "In our r²SCAN tests on four faces of Fe and Ni, work functions were 0.25 to 1.0 eV too low, and Fe's mean surface energy matched measurement; other magnets' are untested."}, "notes": ["The slab was started in the crystal's magnetic order, and no other was tried at the face.", "The surface stress is rough: in our test on one face of a metal, it went from 0.8 to 1.9 N/m with the mesh and the thickness.", "The moments are sizes, for each element's outermost atoms, however deep those lie. Each is within a sphere whose radius is about 0.4 of its atom's shortest bond, so a change in that bond at the face changes the value by that alone.", "The cut breaks 15.7 V–O (1.85 to 2.04 Å) bonds per nm², for the two new faces together.", "The slab's atoms weren't shaken in DFT, so any distortion that orders the orbitals at the face may have been missed. In our tests with a U on six faces whose ions have a choice of orbitals, shaking lowered two surface energies, by 12 and 23%.", "The slab is bare and stoichiometric. A learned potential (PET-OMat) chose its cut and starting positions, from which r²SCAN relaxed it. A reconstruction may have been missed, and no other thickness was tried.", "The remaining notes are on the crystal's structure and ground state.", "Without a U, r²SCAN can turn an insulating oxide or halide with moments into a metal.", "r²SCAN can give a metal moments that are too large, or that the real one lacks, and can choose the wrong order."], "caution": "Some of these results are doubtful; see the notes after them.", "structure": {"cell": {"a": 5.439, "b": 6.974, "c": 13.36, "alpha": 102.49, "beta": 97.77, "gamma": 108.84}, "sites": [["V", "2i", 0.1753, 0.1788, 0.4512], ["V", "2i", 0.1852, 0.6818, 0.4549], ["V", "2i", 0.1912, 0.5004, 0.1928], ["V", "2i", 0.2168, 0.0067, 0.1907], ["V", "2i", 0.2746, 0.3409, 0.9418], ["V", "2i", 0.2636, 0.8376, 0.9375], ["V", "2i", 0.3262, 0.6486, 0.6811], ["V", "2i", 0.3141, 0.1576, 0.6867], ["O", "2i", 0.0028, 0.8682, 0.4201], ["O", "2i", 0.0327, 0.4987, 0.3198], ["O", "2i", 0.0794, 0.2076, 0.1559], ["O", "2i", 0.0857, 0.8292, 0.0544], ["O", "2i", 0.1245, 0.5261, 0.8908], ["O", "2i", 0.1437, 0.1457, 0.7871], ["O", "2i", 0.1972, 0.8465, 0.6079], ["O", "2i", 0.2148, 0.4685, 0.5235], ["O", "2i", 0.3218, 0.1872, 0.3422], ["O", "2i", 0.3462, 0.8092, 0.2426], ["O", "2i", 0.3758, 0.5086, 0.0792], ["O", "2i", 0.4032, 0.1355, 0.9767], ["O", "2i", 0.429, 0.8335, 0.8154], ["O", "2i", 0.4621, 0.4584, 0.7179], ["O", "2i", 0.4875, 0.2002, 0.5497]], "relaxed_in": "r²SCAN", "starting_structure": "a calculated one from the Materials Project", "slab": {"atoms": 138, "thickness_A": 15.4, "surface_cell": {"a": 5.44, "b": 16.35, "gamma": 91.6}}}, "values": {"surface_energy_J_per_m2": 1.08, "work_function_eV": 4.87, "tensile_surface_stress_averaged_over_directions_N_per_m": 1.1, "outer_atoms_move_out_from_slab_middle_A": {"O": -0.03}, "moment_within_spheres_of_topmost_atoms_μB": {"V": 0.8}, "their_moment_within_spheres_in_the_crystal_μB": {"V": 1.04}}, "ground_state": {"method": "r²SCAN", "program": "dft", "energy_above_hull_meV_per_atom": 1, "magnetic_order": "ferromagnetic"}, "notes_on_the_results": {"notes": ["In r²SCAN+U (U = 1 eV on V) the crystal is a metal. Here it's relaxed and cut without the U, which our slabs keep only for closed shells, or for magnets with a clear gap. The slab's d or f electrons may still have settled in other orbitals than the crystal's, which isn't checked directly.", "Another cut of this face gives 1.11 J/m²."]}, "run_times": {"this_property": ["The learned potential PET-OMat, first guess at the structure, which DFT may not use (46 atoms): 14 s on 4 vCPUs (AMD EPYC).", "The learned potential PET-OMat, screening and relaxations of candidate slabs, 5 runs: from 9 s (at most 96 atoms) to 10 min (at most 165 atoms, 9 faces) on 16 vCPUs (AMD EPYC), summing to 25 min.", "r²SCAN relaxation in a fixed cell, 5 runs (spin-polarised, cell with vacuum): from 4.0 min (46 atoms, 42 k-points, 16 steps) to 37 min (138 atoms, 21 k-points, 28 steps) on 16 vCPUs (AMD EPYC), summing to 70 min.", "r²SCAN single point, 3 runs (138 atoms, 40 k-points, spin-polarised, cell with vacuum): 5.6 to 9.8 min each on 32 vCPUs (AMD EPYC), summing to 21 min.", "r²SCAN single point, 5 runs (46 atoms, spin-polarised): from 2.0 min (80 k-points, cell with vacuum) to 5.5 min (560 k-points) on 16 vCPUs (AMD EPYC), summing to 20 min.", "Together these used 42 vCPU-hours.", "These runs were for 5 cuts of its faces together."]}}